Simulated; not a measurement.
{"formula": "Pt7Cu3", "space_group": "C2/m", "property": "optical response and colour of a metal", "method": {"name": "r²SCAN", "program": "dft", "known_error": "In our tests on 21 metals, its reflectance near 633 nm missed the measured one by 4 percentage points in the median, but by 19 to 28 in copper, TiN and AuAl₂, and in an earlier test by 38 in VN."}, "notes": ["The spectrum is that of independent particles, without local fields or spin–orbit coupling. The free electrons' damping isn't calculated, but taken as 0.1 eV. The transitions between bands are smeared by 0.1 eV, and their lifetimes, which would smooth peaks and dips, are left out.", "A reflectance is a flat surface's at normal incidence, and the colour is that of its mirror reflection in daylight. They and ε are means over polarisations. The film is free-standing and has that mean ε, and the sunlight is AM1.5G. The sphere is far smaller than the wavelength, and a value for a range is a mean over photon energy.", "r²SCAN puts the filled d bands of Cu too high, so any transitions from them begin too low, in a true metal by some tenths of an eV.", "The lowest plasmon is taken as the first energy at which ε₁ rises through zero with an ε₂ under 2, or under 5 if that zero is sharp."], "structure": {"cell": {"a": 13.896, "b": 3.849, "c": 5.448, "beta": 101.78}, "sites": [["Pt", "2a", 0, 0, 0], ["Pt", "4i", 0.2005, 0, 0.6031], ["Pt", "4i", 0.3972, 0, 0.1997], ["Pt", "4i", 0.4008, 0, 0.7011], ["Cu", "2c", 0, 0, 0.5], ["Cu", "4i", 0.2014, 0, 0.0972]], "relaxed_in": "r²SCAN", "starting_structure": "a calculated one from the Alexandria database"}, "values": {"unscreened_plasma_energy_of_free_electrons_eV": 4.66, "least_unscreened_plasma_energy_over_polarisations_eV": 3.68, "polarisation_of_plasmon_and_onset": "in the direction in which the crystal conducts best", "lowest_plasmon_eV": null, "interband_onset_eV": null, "reflectance_percent": {"450 nm": 66, "550 nm": 72, "633 nm": 74, "650 nm": 74}, "permittivity_at_633_nm": {"ε1": -19, "ε2": 23}, "interband_ε2": {"0.5 eV": 163, "0.75 eV": 112, "1 eV": 72, "1.25 eV": 48, "1.5 eV": 33, "2 eV": 22, "3 eV": 11, "5 eV": 4.6}, "plasmonic_quality_−ε1/ε2_at_633_nm": 0.83, "colour_CIELAB": {"L*": 88, "a*": -1, "b*": 5, "C*": 5}, "sunlight_absorbed_by_an_opaque_piece_percent": 24, "daylight_through_a_10_nm_film_percent": 19, "width_of_hyperbolic_range_eV": 0.0, "absorption_of_a_small_sphere_in_water_um2_per_um3": {"400 to 700 nm": 14, "700 to 1350 nm": 2.3}, "mean_interband_ε2_from_800_to_2500_nm": 79}, "ground_state": {"method": "r²SCAN", "program": "dft", "energy_above_hull_meV_per_atom": 19, "magnetic_order": "none"}, "notes_on_the_results": {"notes": ["The free electrons' plasma energy is 4.66 eV (5.3 at 15° from c, 4.9 along b and 3.7 at 27° from a). The plasmon is given for light polarised in the direction in which the crystal conducts best. That polarisation's ε₁ first rises through zero at 5.82 eV, but with an ε₂ of 3.8 that is too damped to count as a plasmon. With such a loss a zero counts only if its width is under a fifth of its energy, and this one's width is 2.67 eV. That polarisation has no plasmon up to 24 eV.", "Up to 8 eV, the mean ε₂ of the transitions between bands has a local peak of 4.6 at 6.6 eV. For light polarised in the direction in which the crystal conducts best, the ε₂ of the transitions between bands is already over 1 at 0.3 eV, the lowest energy that is looked at, so no onset is given.", "At 633 nm, depending on the polarisation, the reflectance runs from 72 to 75%, a contrast of 4 points by the unrounded values.", "The absorption of a small sphere of it in water has no strong, clear peak between 0.5 and 5 eV, but rises to 111 μm² per μm³ by 5 eV. The sphere's plasmon needs ε₁ near −3.5 and a small ε₂.", "From 6.75 eV to 7.23 eV, ε₁ is negative for one polarisation and positive for another, and that is the widest of several such stretches. But to count as hyperbolic it has to be larger in size than ε₂ in both, and no such range is 0.05 eV wide. Within that stretch it comes nearest at 7.04 eV, where ε is −0.14 + 4.2i at 31° from c and 0.39 + 4.3i at 43° from a."]}, "run_times": {"this_property": ["r²SCAN single point with independent-particle optics (10 atoms, 450 k-points, 174 bands, k·p interpolation between the k-points): 79 s on 16 vCPUs (AMD EPYC)."]}}